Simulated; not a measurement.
{"formula": "La2NI2Br", "space_group": "C2/m", "property": "one free layer's structure and bands, and the energy to peel it off the crystal", "method": {"name": "r²SCAN+rVV10, with HSE06 for the gap that is marked so", "program": "dft", "known_error": "In our tests its exfoliation energies lay within the wide scatter of measurements for three crystals and 35% under the one measurement for a fourth, the gaps of 11 monolayers were on average a fifth narrower than tunnelling spectra give on a substrate (which itself narrows them), and the ionisation energies of three dichalcogenides were within 0.15 eV of the usual values on a substrate, so that with the narrow gaps their affinities came out 0.4 to 0.6 eV too large, while wide-gap BN's ionisation energy was 1.5 eV too small. Those tests were all without HSE06."}, "notes": ["Here k is in the reciprocal vectors of the layer's cell.", "The layer's other figures leave out spin–orbit coupling.", "The shortest contact between the crystal's layers is Br–Br.", "The layer was relaxed with about 14 Å of vacuum between its images, keeping its symmetry, and wasn't tested for distortions or unstable vibrations. Its cell is converged to about 0.3% by its stress, with any steps made between relaxations in fixed cells.", "The space group and the ground state are the bulk crystal's, as are the sizes of the errors in the later notes, though their warnings about the method hold for the layer too.", "The remaining notes are on the crystal's structure and ground state.", "The gap of a halide in r²SCAN+rVV10 is typically 25 to 35% too narrow, by our tests.", "With spin–orbit coupling a gap in r²SCAN+rVV10 is usually too narrow, so it needn't be nearer the real one than the gap without."], "caution": "Some of these results are doubtful; see the notes after them.", "structure": {"free_layer": {"layer_group_in_its_standard_setting": "c2/m11", "cell": {"a": 4.167, "b": 10.903, "gamma": 101.02}, "columns": ["element", "x", "y", "height_Å"], "atoms": [["La", 0.4952, 0.9903, -1.787], ["La", 0.137, 0.2741, -0.175], ["La", 0.863, 0.7259, 0.175], ["La", 0.5049, 0.0097, 1.787], ["N", 0.5726, 0.1453, -0.101], ["N", 0.4274, 0.8547, 0.101], ["I", 0.0875, 0.175, -3.318], ["I", 0.7353, 0.4706, -1.748], ["I", 0.2647, 0.5294, 1.748], ["I", 0.9125, 0.825, 3.318], ["Br", 0.9035, 0.807, -2.781], ["Br", 0.0965, 0.193, 2.781]], "relaxed_in": "r²SCAN+rVV10"}, "bulk_crystal": {"cell": {"a": 17.615, "b": 4.182, "c": 11.626, "beta": 118.55}, "sites": [["La", "4i", 0.0842, 0, 0.4546], ["La", "4i", 0.3702, 0, 0.2215], ["N", "4i", 0.0689, 0, 0.6474], ["I", "4i", 0.1576, 0, 0.021], ["I", "4i", 0.4433, 0, 0.7757], ["Br", "4i", 0.2784, 0, 0.3894]], "relaxed_in": "r²SCAN+rVV10", "starting_structure": "a calculated one from the Open Quantum Materials Database"}}, "values": {"exfoliation_energy_meV_per_Å2": 17.0, "exfoliation_energy_meV_per_atom": 64, "layer_band_gap_eV": 2.03, "layer_gap_is_direct": null, "layer_least_direct_gap_eV": 2.13, "layer_least_direct_gap_at": "k = (0, 0.5)", "layer_band_gap_hse06_eV": 2.67, "layer_band_gap_with_spin_orbit_eV": 1.95, "layer_ionisation_energy_eV": 6.21, "layer_electron_affinity_eV": 4.18, "layer_magnetic_order": "none", "layer_thickness_between_outermost_nuclei_Å": 6.64, "layer_strain_when_freed_percent": {"least": -0.4, "greatest": -0.1}, "layer_spacing_in_the_crystal_Å": 8.39, "shortest_contact_between_layers_Å": 3.8}, "ground_state": {"method": "r²SCAN+rVV10", "program": "dft", "energy_above_hull_meV_per_atom": 47, "magnetic_order": "none"}, "notes_on_the_results": {"notes": ["The layer's gap comes out indirect, with its valence top at k = (0.5, 0) and its conduction bottom at k = (0, 0.5), but by under 0.1 eV, too little for the method to settle.", "In HSE06, by the DFT code, at the same positions and without spin–orbit coupling, the layer's gap is 2.67 eV, direct or nearly so. The crystal's gap in HSE06 is 2.48 eV.", "In the DFT code's r²SCAN+rVV10, the layer's gap is 1.95 eV with spin–orbit coupling and 2.03 eV without."]}, "run_times": {"this_property": ["r²SCAN+rVV10 single point, 6 runs (12 atoms): from 24 s (18 k-points, cell with vacuum) to 70 s (72 k-points) on 4 vCPUs (Intel Xeon), summing to 3.5 min.", "r²SCAN+rVV10 single point, 10 runs (12 atoms, 72 k-points): 11 to 25 s each on 16 vCPUs (Intel Xeon), summing to 2.6 min.", "r²SCAN+rVV10 relaxation in a fixed cell, 4 runs (12 atoms, 18 k-points, cell with vacuum): from 14 s (4 steps) to 53 s (5 steps) on 16 vCPUs (Intel Xeon), summing to 1.7 min.", "r²SCAN+rVV10 single point with band energies, 4 runs (12 atoms): from 23 s (12 k-points, bands at 37 k-points) to 49 s (12 k-points, bands at 76 k-points) on 16 vCPUs (Intel Xeon), summing to 2.5 min.", "HSE06 single point with band energies (12 atoms, 12 k-points, bands at 2 k-points, cell with vacuum): 47 s on 32 vCPUs (Intel Xeon).", "HSE06 single point with band energies (12 atoms, 36 k-points, bands at 4 k-points): 31 s on 16 vCPUs (Intel Xeon).", "r²SCAN+rVV10+SOC single point with band energies (12 atoms, 12 k-points, bands at 11 k-points, cell with vacuum): 54 s on 16 vCPUs (Intel Xeon).", "Together these used 2.9 vCPU-hours."]}}